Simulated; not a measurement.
{"formula": "C7H4O2SZn", "space_group": "C2/c", "property": "relaxed structure and formation energy", "method": {"name": "r²SCAN+rVV10", "program": "dft", "known_error": "On molecular and organic crystals with hydrogen in our tests, none with a Hubbard U, it put 14 formation energies 0.1 eV per atom below their measured enthalpies, and made volumes 5% too small, on average. Its competing phases and elements may have used any of our builds. Put on one zero, their energies agreed within 0.13 meV per atom in nine of ten, but about one magnetic run in fifty ended in another state."}, "notes": ["The hull is built from a list of measured and predicted phases of these elements, in the same method. Most of those were relaxed by a learned potential and then loosely by DFT, which in a few left the potential's cell as it was.", "The formation energy leaves out zero-point energy, which matters with so much hydrogen.", "An organic compound can lie far above the hull and still keep, since its bonds change only over high barriers.", "The groups are judged by their atoms' distances, and leave out bonds to metals.", "A label such as H1 counts that element's sites, in the structure's order.", "Our list of phases has no other structure of this formula, so none was compared.", "The gap in r²SCAN+rVV10 is typically 20 to 30% too narrow, by our tests."], "structure": {"cell": {"a": 27.081, "b": 7.484, "c": 6.904, "beta": 91.53}, "sites": [["Zn", "8f", 0.2192, 0.0364, 0.1378], ["H", "8f", 0.0067, 0.196, 0.4424], ["H", "8f", 0.036, 0.5121, 0.4302], ["H", "8f", 0.0668, 0.0507, 0.9145], ["H", "8f", 0.1251, 0.4268, 0.8991], ["C", "8f", 0.0456, 0.226, 0.4268], ["C", "8f", 0.0618, 0.4021, 0.4206], ["C", "8f", 0.0792, 0.087, 0.4103], ["C", "8f", 0.1117, 0.4369, 0.402], ["C", "8f", 0.1295, 0.1197, 0.3877], ["C", "8f", 0.1461, 0.2986, 0.3851], ["C", "8f", 0.1984, 0.3556, 0.3666], ["O", "8f", 0.2106, 0.4921, 0.9311], ["O", "8f", 0.2307, 0.2589, 0.288], ["S", "8f", 0.1671, 0.0749, 0.8706]], "relaxed_in": "r²SCAN+rVV10", "before_relaxation": {"source": "a measured one from the Crystallography Open Database", "space_group": "C2/c", "cell": {"a": 27.081, "b": 7.57, "c": 7.104, "beta": 93.11}, "sites": [["Zn", "8f", 0.2195, 0.0359, 0.154], ["H", "8f", 0.012, 0.203, 0.431], ["H", "8f", 0.041, 0.49, 0.406], ["H", "8f", 0.0701, 0.025, 0.943], ["H", "8f", 0.125, 0.45, 0.883], ["C", "8f", 0.0468, 0.229, 0.4369], ["C", "8f", 0.0624, 0.4024, 0.4242], ["C", "8f", 0.0799, 0.0934, 0.423], ["C", "8f", 0.1115, 0.4385, 0.3999], ["C", "8f", 0.1299, 0.1258, 0.3965], ["C", "8f", 0.1461, 0.3021, 0.3866], ["C", "8f", 0.1985, 0.3608, 0.3623], ["O", "8f", 0.2105, 0.4854, 0.9185], ["O", "8f", 0.2301, 0.2657, 0.2879], ["S", "8f", 0.1679, 0.0671, 0.8825]]}}, "values": {"formation_energy_eV_per_atom": -0.329, "energy_above_hull_meV_per_atom": 228, "cohesive_energy_eV_per_atom": 5.25, "band_gap_eV": 2.93, "gap_is_direct": true, "least_direct_gap_eV": 2.93, "density_g_per_cm3": 2.07, "volume_Å3_per_atom": 11.66, "magnetic_order": "none", "covalent_groups_of_non_metals_per_formula_unit": {"C7H4O2S": 1}, "dimensions_of_bonding": 2, "is_polar": false, "nearest_neighbours_Å": {"H–C": 1.08, "C–O": 1.26, "C–C": 1.38, "C–S": 1.78, "Zn–O": 1.98}, "neighbours": {"Zn": "3 O (2 at 1.98 and 1 at 2.53 Å, the nearest two 94° apart) and 2 S at 2.31 and 2.32 Å", "H1, H2, H3 and H4": "1 C at 1.08 Å", "C1, C2, C3 and C4": "1 H at 1.08 Å and 2 C at 1.38 to 1.40 Å (C–C–C 119 to 121°)", "C5": "2 C at 1.40 and 1.41 Å (119° apart) and 1 S at 1.78 Å", "C6": "3 C (1 at 1.40, 1 at 1.41 and 1 at 1.49 Å)", "C7": "2 O at 1.26 and 1.27 Å (119° apart) and 1 C at 1.49 Å", "O1": "1 C at 1.26 Å and 1 Zn at 1.98 Å (C–O–Zn 105°)", "O2": "1 C at 1.27 Å and 2 Zn at 1.98 and 2.53 Å", "S": "1 C at 1.78 Å and 2 Zn at 2.31 and 2.32 Å"}, "shortest_distances_of_other_pairs_Å": {"Zn–C": 2.61, "Zn–Zn": 3.49}, "lowest_mixture_of_other_formulas": [{"formula": "C", "share_of_atoms": 0.467}, {"formula": "H2O", "space_group": "R-3", "share_of_atoms": 0.4, "formation_energy_eV_per_atom": -1.067, "structure_is_from": "the Materials Project"}, {"formula": "ZnS", "space_group": "F-43m", "share_of_atoms": 0.133, "formation_energy_eV_per_atom": -0.973, "structure_is_from": "the Materials Project"}], "energy_above_that_mixture_meV_per_atom": 228}, "measured": ["Measured at 180 K: a = 27.081 Å, b = 7.570 Å, c = 7.104 Å and β = 93.11° (Humphrey et al., Dalton transactions, 2004; COD 7014139). The relaxed volume is 3.8% smaller. In the measured cell, the relaxed fractional coordinates put every atom but H within 0.12 Å of its measured place, and every H within 0.30 Å. A measured place of H is often rough, above all where it was found with X-rays, which hardly see H and put it too near the atom that it is bonded to."], "notes_on_the_results": {"notes": ["DFT reaches this structure both by itself and after a learned potential has taken the relaxation's first steps. No distortion of lower symmetry was looked for, except any that an order of spins or orbitals brings, so the crystal may be unstable against one.", "Through its 3 O and 2 S, Zn shares corners with 4 Zn (Zn–S/O–Zn 98 to 151°). That count leaves out C.", "The strongest bonds, judged by their lengths, form layers, and the shortest contact between those is H–H at 2.21 Å. Between atoms other than H it is C–C at 3.43 Å.", "The formation energy is relative to hcp Zn, H₂ molecules, graphite, O₂ molecules and orthorhombic S₈.", "No moments survive from a start with parallel spins.", "The band gap is direct, at Γ."]}, "run_times": {"relaxation_and_ground_state": ["The learned potential PET-MAD, first guess at the structure, which DFT may not use (60 atoms): 38 s on 4 vCPUs (Intel Xeon).", "r²SCAN+rVV10 single point, 2 runs (60 atoms, 12 k-points, spin-polarised): 14 to 16 s each on 16 vCPUs (AMD EPYC).", "r²SCAN+rVV10 relaxation, 5 runs (60 atoms): from 9 s (12 k-points, 2 steps) to 41 s (12 k-points, 15 steps) on 16 vCPUs (AMD EPYC), summing to 1.8 min.", "r²SCAN+rVV10 single point with band energies, 2 runs (60 atoms, 12 k-points): 11 s (bands at 5 k-points) and 22 s (bands at 38 k-points) on 16 vCPUs (AMD EPYC).", "Together these used 48 vCPU-minutes."]}}